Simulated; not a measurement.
{"formula": "Ag3PtCl2F6", "space_group": "C2/m", "property": "electric field gradients and quadrupole couplings", "method": {"name": "r²SCAN", "program": "dft", "known_error": "In our tests on 74 crystals, none a known magnet or with a U, 83 quadrupole couplings lay typically 10% from the measured ones, but small ones can be far off, and in four salts with nearly degenerate d orbitals Fe's Mössbauer splittings were mostly 1.6 to 3 times too large."}, "notes": ["The gradients are for atoms at rest. Vzz is the tensor's principal value of largest size. A coupling is the size of eQVzz/h, for the isotope's tabulated quadrupole moment Q (Stone, IAEA, INDC(NDS)-0833, 2021). A site's number counts its element's sites in the structure's order.", "Spin–orbit coupling is left out, which can move the gradients at and beside Pt. In our tests it moved some heavy elements' by next to nothing, and Bi's in Bi₂Se₃ by over half.", "The gradients are those of the magnetic state, whose order, uneven filling of the orbitals or slight distortion can give a site a gradient or an asymmetry that the structure's symmetry forbids. Where it makes a site's atoms differ, the largest is given. An NQR line leaves out the hyperfine field of that order, which would split it.", "The remaining notes are on the crystal's structure and ground state.", "Without a U, r²SCAN can turn an insulating oxide or halide with moments into a metal.", "r²SCAN can give a metal moments that are too large, or that the real one lacks, and can choose the wrong order."], "caution": "Some of these results are doubtful; see the notes after them.", "structure": {"cell": {"a": 12.825, "b": 6.668, "c": 4.648, "beta": 88.08}, "sites": [["Ag", "2a", 0, 0, 0], ["Ag", "4f", 0.25, 0.25, 0.5], ["Pt", "2d", 0, 0.5, 0.5], ["Cl", "4i", 0.1822, 0, 0.1617], ["F", "4i", 0.3714, 0, 0.7304], ["F", "8j", 0.0667, 0.2885, 0.7168]], "relaxed_in": "r²SCAN", "starting_structure": "a calculated one from the Alexandria database"}, "values": {"sites": {"Ag1": {"Vzz_1e21_V_per_m2": 1.92, "asymmetry": 0.14}, "Ag2": {"Vzz_1e21_V_per_m2": 4.14, "asymmetry": 0.98}, "Pt": {"Vzz_1e21_V_per_m2": null}, "Cl": {"Vzz_1e21_V_per_m2": 12.7, "asymmetry": 0.73, "Vzz_axis": "at 45° to its shortest bond (to Ag)", "isotope": "35Cl", "quadrupole_coupling_size_MHz": 25.2, "highest_NQR_line_MHz": 13.7}, "F1": {"Vzz_1e21_V_per_m2": 19.9, "asymmetry": 0.05}, "F2": {"Vzz_1e21_V_per_m2": 20.5, "asymmetry": 0.34}}}, "ground_state": {"method": "r²SCAN", "program": "dft", "energy_above_hull_meV_per_atom": 0, "magnetic_order": "ferromagnetic", "kind_of_order_is_decided_in_this_method": false}, "notes_on_the_results": {"notes": ["In 10²¹ V/m², Vzz comes out as −5.48 (asymmetry 0.86) at Pt. That isn't given as a value, since it's what is left of large parts that cancel, on which our codes have disagreed.", "By Löwdin's projections, Cl's p orbital along the axis of Vzz holds 1.71 electrons, and the two across it 1.89 each on average. These counts move charge from anions to cations, so they compare only between sites with like neighbours, and to about 0.03 electron. In our tests an imbalance of under 0.2 electron followed the gradient poorly.", "At Ag1, Ag2, F1 and F2, a coarser mesh of k-points may change the gradient by up to a quarter, or by 0.04 × 10²¹ V/m² where it is small.", "Where the asymmetry is near 1, Vzz's sign and axis say little.", "The remaining notes are on the crystal's structure and ground state.", "The magnetic order is undecided, since the lowest states are too close to rank with confidence.", "The ground state's Fermi level lies about 0.6 eV below a gap of about 1.8 eV, with 1 hole between them for every 12 atoms.", "The moments vanish in a run with spin–orbit coupling, so the magnetic order that is given may exist only without it."]}, "run_times": {"this_property": ["r²SCAN single point with electric field gradients, 2 runs (12 atoms, spin-polarised): 1.8 min (448 k-points) and 2.5 min (960 k-points) on 16 vCPUs (Intel Xeon).", "r²SCAN single point (12 atoms, 448 k-points, spin-polarised): 68 s on 16 vCPUs (Intel Xeon).", "Together these used 87 vCPU-minutes."]}}